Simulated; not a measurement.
{"formula": "Rb2PtI2Br4", "space_group": "I4/mmm", "property": "Bader charges", "method": {"name": "r²SCAN+rVV10, with Bader's analysis of the density", "program": "our DFT code", "known_error": "In our tests on over 100 crystals, our DFT code's and VASP's mean charges of an element differed by 0.01 e in the median, and by about 0.3 e at most, in perchlorates, where our DFT code's match a calculation with all the electrons."}, "notes": ["A Bader charge is not an oxidation state: in a salt it's usually smaller, and in an alloy it also counts how the atoms share the space.", "Our own script averages the atoms' charges, and gives any maximum of the density on a bond between two like atoms of a non-metal or metalloid to those atoms.", "The values leave out spin–orbit coupling.", "The remaining notes are on the crystal's structure and ground state.", "With spin–orbit coupling a gap in r²SCAN+rVV10 is usually too narrow, so it needn't be nearer the real one than the gap without."], "caution": "The crystal's structure or ground state is in some doubt; see the notes after the results.", "values": {"mean_charges_e": {"Rb": 0.86, "Pt": 0.49, "I": -0.26, "Br": -0.42}, "mean_basin_volumes_Å3": {"Rb": 28.7, "Pt": 16.8, "I": 43.1, "Br": 35.7}}, "structure": {"cell": {"a": 7.596, "c": 10.505}, "sites": [["Rb", "4d", 0, 0.5, 0.25], ["Pt", "2a", 0, 0, 0], ["I", "4e", 0, 0, 0.2546], ["Br", "8h", 0.2317, 0.2317, 0]], "relaxed_in": "r²SCAN+rVV10", "starting_structure": "a calculated one from the Alexandria database"}, "ground_state": {"method": "r²SCAN+rVV10", "program": "our DFT code", "energy_above_hull_meV_per_atom": 9, "magnetic_order": "none"}, "notes_on_the_results": {"notes": ["The remaining notes are on the crystal's structure and ground state.", "In our tests on compounds of Rh, Ir, Pd, Pt or Au with oxygen or a halogen, so narrow a gap in r²SCAN+rVV10 was typically 45 to 65% narrower than HSE06's, which may itself be too wide."]}, "run_times": {"this_property": ["Our DFT code, r²SCAN+rVV10 single point with Bader charges (9 atoms, 5×5×5 k-mesh): 19 s on 4 vCPUs (Intel Xeon)."]}}